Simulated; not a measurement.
{"material": "amorphous SiO₂/largely crystalline HfO₂ with an oxide layer of 75% Ta and 25% Be", "family": "dipole layers between amorphous silica and largely crystalline hafnia", "design": {"dopant": "Ta", "codopant": "Be", "share": 25}, "added_cations_1e14_per_cm2": {"Be": 1.81, "Ta": 5.44}, "method": "Learned potentials made this structure. NEP89 quenched the two films, and PET-MAD relaxed them, and then, with every mass set to 25 u, melted the middle of the stack at 5000 K, held it at 3200 K for 4.5 ps, cooled it to 1400 K in 9 ps and then to 100 K, and relaxed it. r²SCAN at 500 eV (PAW, Γ point, dipole correction) then relaxed it for up to 12 steps, towards 0.12 eV/Å. Atoms tagged 0 stayed where the potentials put them, and those tagged 2 moved as one body. The undoped stacks' and crystalline oxides' values were calculated beforehand in the DFT code, with the same PAW files. A threshold shift is the vacuum step of a blank, which is the same stack with a layer of HfO₂, less this stack's.", "check_against_measurements": "This method missed its check: for six elements, differences between mean shifts were 0.32 V off, where 0.25 was allowed and predicting no change gives 0.44. That supports a large change's direction, and not its size. The other quantities are unchecked. No measured shift was compared for Be.", "limits": "There is no silicon channel, gate metal or fixed charge, and the layer was put at the interface by hand. The potentials have no explicit long-range electrostatics. PET-MAD's energies favour large dipoles more than r²SCAN's do, so it probably exaggerates differences between layers. The slab's free faces can set its gap. The melt's height is fixed by an assumed volume for each oxide, which the added thickness mostly repeats.", "note": "This is one small glass. Its step scatters from glass to glass by 0.6 to 1.2 V, depending on the layer, so only the mean of many is a prediction. A state's shares are as the DFT code divides it among the atoms, and another division would give other shares.", "zero_of_the_shifts": "The blank only adds HfO₂ to HfO₂, which should shift nothing, yet its vacuum step lies 0.26 ± 0.05 V from that of the stack with no layer, for an unknown cause. So the zero of these shifts is unsure by about that much, and those from the blank were mostly more negative than the measured ones. This layer's mean shift is negative from the blank and positive from the stack with no layer, so the calculation doesn't show which way it moves a threshold.", "threshold_shift_of_all_cells_V": {"mean": -0.051, "standard_error": 0.069, "cells": 128, "mean_from_the_stack_with_no_layer": 0.214}, "r2SCAN": {"vacuum_step_hafnia_less_silica_eV": -0.443, "slab_gap_eV": 3.869, "highest_filled_state_shares": {"O": 0.95, "Si": 0.0, "Hf": 0.05, "Ta": 0.0, "Be": 0.0}, "lowest_empty_state_shares": {"O": 0.34, "Si": 0.0, "Hf": 0.01, "Ta": 0.64, "Be": 0.0}, "threshold_shift_V": -0.291, "largest_force_left_eV_per_angstrom": 0.49, "dopants": {"Be": {"effective_coordination_number": 2.92, "oxygen_bond_angstrom": 1.569, "share_of_its_oxygens_on_Si": 0.33, "share_of_its_oxygens_on_Hf": 0.0}, "Ta": {"effective_coordination_number": 4.79, "oxygen_bond_angstrom": 1.927, "share_of_its_oxygens_on_Si": 0.29, "share_of_its_oxygens_on_Hf": 0.42}}, "Si_O_Si_bridges": 44, "oxygens_on_one_Si": 8, "O_O_bonds": 0}, "structure_from_the_learned_potentials": {"cell_angstrom": [10.5, 10.5, 29.0], "elements": "O O Si O O O O O O O Si O O O Si Si O O Si Si O O Si Si O O Si O Si Si O Si Si Si Si Si O Si Si O Si O Si O O O O O Si O O O O O O Si O O O O O O O Si O O Si O O O O O O Hf Hf Hf O O O Hf O O O O O Hf O O O Hf Hf Hf O O O Hf O O O O O Hf O O O O O O O Hf O O O O Hf O Hf O O Hf Hf O O O Hf O O O O O Hf O Hf Hf Hf Hf O Hf O O O Hf O Hf O O O Ta O O O Ta O O O Ta O O Ta O O O Be Ta O Be O O Ta", "tags": "1010001011010010111101101000001110001111111110101111000010000010000101112211222121112211111212222121121221212212111112122111222222211112111222211111111111111111111111111", "positions_angstrom": [[8.607, 8.962, 9.891], [10.096, 2.97, 5.984], [1.28, 9.897, 11.297], [10.276, 7.886, 8.107], [8.275, 9.634, 7.464], [0.673, 5.413, 7.226], [8.377, 4.958, 10.281], [6.567, 9.819, 5.319], [1.016, 6.431, 9.666], [1.791, 0.702, 12.14], [7.968, 6.648, 6.333], [6.78, 6.335, 13.126], [10.433, 0.871, 7.529], [6.603, 4.826, 8.325], [6.465, 7.345, 11.899], [10.237, 1.318, 5.974], [4.934, 3.703, 13.18], [8.295, 0.357, 11.831], [7.998, 1.916, 11.895], [1.786, 5.263, 10.44], [8.426, 7.992, 5.477], [3.742, 2.471, 11.118], [5.222, 3.159, 11.702], [3.906, 7.888, 7.883], [6.567, 6.709, 10.407], [9.047, 0.356, 5.35], [1.273, 0.52, 8.36], [5.052, 3.951, 6.504], [8.095, 9.594, 5.851], [8.754, 8.41, 8.416], [5.704, 4.311, 10.688], [3.536, 7.701, 11.024], [3.143, 2.75, 9.557], [2.573, 0.771, 5.82], [4.541, 2.48, 6.954], [5.128, 10.182, 5.984], [4.018, 1.085, 14.289], [8.023, 3.152, 14.824], [8.76, 9.382, 11.442], [7.632, 8.451, 12.142], [6.82, 5.197, 9.893], [4.88, 7.799, 11.979], [3.593, 4.002, 14.138], [2.728, 4.301, 9.536], [2.414, 8.757, 11.494], [2.347, 10.496, 7.255], [8.294, 2.579, 13.333], [4.578, 6.407, 7.734], [9.555, 3.87, 10.034], [0.477, 4.29, 10.791], [5.716, 5.884, 15.732], [8.983, 2.537, 10.754], [7.896, 7.128, 7.902], [5.435, 1.147, 6.666], [3.135, 2.264, 6.158], [9.962, 4.317, 6.946], [6.39, 2.053, 11.638], [4.354, 2.448, 8.561], [2.32, 7.533, 7.644], [6.473, 6.124, 5.976], [8.878, 5.3, 6.223], [1.109, 0.936, 5.139], [3.99, 8.162, 9.503], [0.96, 6.769, 8.12], [9.624, 3.639, 8.393], [4.681, 8.892, 6.87], [5.628, 5.337, 7.127], [1.876, 1.872, 9.106], [3.78, 10.468, 5.06], [10.342, 9.295, 11.834], [8.125, 4.77, 14.846], [1.058, 10.088, 9.664], [5.739, 5.619, 21.929], [6.994, 2.117, 23.51], [8.501, 3.927, 18.782], [5.857, 2.182, 19.788], [8.462, 5.621, 22.116], [5.739, 2.118, 21.928], [5.702, 0.368, 23.885], [3.34, 7.374, 18.623], [5.7, 7.374, 23.885], [1.886, 3.835, 19.635], [1.937, 1.835, 17.978], [1.831, 0.354, 20.076], [0.447, 3.87, 23.877], [9.578, 7.37, 22.404], [4.423, 5.486, 18.294], [9.788, 7.385, 20.234], [7.065, 7.3, 19.926], [3.307, 0.243, 18.612], [8.477, 0.548, 18.597], [6.996, 9.116, 23.51], [9.806, 0.314, 20.107], [3.214, 2.12, 22.125], [5.742, 9.114, 21.927], [9.576, 3.869, 22.402], [0.448, 0.369, 23.878], [9.784, 5.525, 18.383], [8.464, 9.118, 22.117], [4.608, 3.774, 20.247], [4.585, 7.278, 20.274], [4.326, 7.372, 22.415], [1.979, 5.842, 18.128], [8.143, 7.368, 23.934], [2.888, 3.87, 23.937], [1.853, 7.353, 20.126], [5.7, 3.872, 23.886], [3.574, 7.446, 16.554], [8.141, 3.87, 23.929], [1.738, 9.118, 23.51], [9.883, 3.859, 20.333], [0.446, 7.369, 23.878], [7.382, 2.229, 18.274], [6.558, 2.707, 15.385], [5.832, 5.524, 19.771], [4.689, 1.951, 17.879], [0.814, 2.11, 19.84], [0.49, 5.614, 21.921], [6.09, 8.191, 14.896], [1.74, 5.617, 23.509], [6.995, 5.62, 23.51], [8.387, 9.55, 14.983], [7.034, 0.435, 20.059], [7.117, 3.87, 20.206], [9.577, 0.37, 22.404], [3.211, 9.122, 22.125], [2.887, 0.37, 23.94], [3.212, 5.621, 22.123], [0.486, 2.117, 21.923], [8.143, 0.368, 23.932], [4.328, 0.37, 22.416], [9.936, 2.356, 18.332], [8.528, 7.196, 18.495], [0.712, 9.015, 19.756], [6.112, 9.098, 19.824], [4.328, 3.872, 22.413], [3.386, 8.754, 14.199], [2.927, 4.099, 17.843], [3.858, 3.429, 15.686], [0.488, 9.115, 21.923], [8.46, 2.119, 22.116], [1.74, 2.119, 23.509], [2.886, 7.37, 23.938], [0.727, 5.628, 19.776], [10.167, 8.438, 17.961], [3.483, 5.646, 14.245], [2.422, 3.258, 13.315], [5.053, 1.648, 15.919], [4.518, 0.551, 20.244], [4.683, 9.123, 18.471], [1.312, 3.854, 16.537], [9.796, 9.094, 16.109], [8.546, 7.298, 16.246], [6.132, 0.173, 15.935], [2.89, 6.177, 11.258], [0.448, 2.242, 16.528], [9.258, 2.715, 15.77], [2.158, 9.089, 18.332], [4.293, 7.241, 14.955], [0.904, 9.204, 15.207], [7.279, 5.48, 18.213], [1.284, 1.288, 15.149], [6.86, 9.518, 15.236], [7.262, 6.441, 15.016], [7.674, 9.196, 18.307], [2.499, 2.058, 12.391], [3.43, 0.105, 16.487], [9.827, 0.294, 16.956], [2.614, 10.382, 14.875]]}, "structure_after_r2SCAN": {"cell_angstrom": [10.5, 10.5, 29.0], "elements": "O O Si O O O O O O O Si O O O Si Si O O Si Si O O Si Si O O Si O Si Si O Si Si Si Si Si O Si Si O Si O Si O O O O O Si O O O O O O Si O O O O O O O Si O O Si O O O O O O Hf Hf Hf O O O Hf O O O O O Hf O O O Hf Hf Hf O O O Hf O O O O O Hf O O O O O O O Hf O O O O Hf O Hf O O Hf Hf O O O Hf O O O O O Hf O Hf Hf Hf Hf O Hf O O O Hf O Hf O O O Ta O O O Ta O O O Ta O O Ta O O O Be Ta O Be O O Ta", "tags": "1010001011010010111101101000001110001111111110101111000010000010000101112211222121112211111212222121121221212212111112122111222222211112111222211111111111111111111111111", "positions_angstrom": [[8.521, 8.905, 9.883], [10.096, 2.97, 5.984], [1.171, 9.685, 11.252], [10.276, 7.886, 8.107], [8.275, 9.634, 7.464], [0.673, 5.413, 7.226], [8.331, 4.893, 10.309], [6.567, 9.819, 5.319], [1.01, 6.384, 9.653], [1.731, 0.312, 12.324], [7.968, 6.648, 6.333], [6.732, 6.121, 12.924], [10.433, 0.871, 7.529], [6.603, 4.826, 8.325], [6.385, 7.252, 11.829], [10.237, 1.318, 5.974], [4.771, 3.615, 13.085], [8.257, 0.274, 11.751], [7.947, 1.826, 11.787], [1.744, 5.177, 10.41], [8.426, 7.992, 5.477], [3.776, 2.328, 11.036], [5.165, 3.076, 11.626], [3.906, 7.888, 7.883], [6.516, 6.681, 10.323], [9.047, 0.356, 5.35], [1.273, 0.52, 8.36], [5.052, 3.951, 6.504], [8.095, 9.594, 5.851], [8.754, 8.41, 8.416], [5.658, 4.274, 10.668], [3.494, 7.568, 10.95], [3.137, 2.694, 9.562], [2.573, 0.771, 5.82], [4.541, 2.48, 6.954], [5.128, 10.182, 5.984], [3.559, 0.978, 13.919], [7.687, 2.868, 14.7], [8.658, 9.275, 11.436], [7.498, 8.387, 12.126], [6.786, 5.15, 9.894], [4.8, 7.678, 11.946], [3.358, 3.858, 13.953], [2.671, 4.226, 9.492], [2.266, 8.52, 11.328], [2.347, 10.496, 7.255], [8.222, 2.445, 13.236], [4.578, 6.407, 7.734], [9.519, 3.825, 10.029], [0.422, 4.255, 10.783], [5.313, 5.614, 15.425], [8.957, 2.454, 10.678], [7.896, 7.128, 7.902], [5.435, 1.147, 6.666], [3.135, 2.264, 6.158], [9.962, 4.317, 6.946], [6.349, 1.985, 11.535], [4.354, 2.448, 8.561], [2.32, 7.533, 7.644], [6.473, 6.124, 5.976], [8.878, 5.3, 6.223], [1.109, 0.936, 5.139], [4.009, 8.146, 9.492], [0.96, 6.769, 8.12], [9.624, 3.639, 8.393], [4.681, 8.892, 6.87], [5.628, 5.337, 7.127], [1.865, 1.833, 9.113], [3.78, 10.468, 5.06], [10.237, 9.11, 11.797], [7.772, 4.475, 14.786], [0.993, 10.079, 9.662], [5.325, 5.232, 21.59], [6.58, 1.73, 23.171], [8.115, 3.549, 18.421], [5.461, 1.809, 19.453], [8.048, 5.234, 21.776], [5.326, 1.731, 21.589], [5.288, -0.019, 23.546], [2.936, 7.011, 18.312], [5.286, 6.987, 23.545], [1.486, 3.453, 19.318], [1.535, 1.433, 17.673], [1.473, -0.034, 19.754], [0.033, 3.483, 23.538], [9.164, 6.982, 22.064], [4.069, 5.161, 17.949], [9.398, 6.996, 19.913], [6.671, 6.943, 19.615], [2.922, -0.139, 18.247], [8.092, 0.179, 18.312], [6.582, 8.729, 23.171], [9.429, -0.083, 19.806], [2.8, 1.733, 21.785], [5.328, 8.727, 21.588], [9.162, 3.482, 22.063], [0.034, -0.018, 23.538], [9.405, 5.154, 18.043], [8.05, 8.731, 21.777], [4.189, 3.399, 19.862], [4.194, 6.92, 19.936], [3.912, 6.985, 22.076], [1.618, 5.468, 17.826], [7.729, 6.98, 23.594], [2.474, 3.482, 23.598], [1.46, 6.981, 19.804], [5.286, 3.485, 23.546], [3.158, 7.186, 16.25], [7.727, 3.482, 23.59], [1.325, 8.731, 23.171], [9.468, 3.505, 19.996], [0.032, 6.982, 23.538], [6.979, 1.835, 17.953], [6.193, 2.364, 15.072], [5.459, 5.172, 19.43], [4.28, 1.623, 17.548], [0.446, 1.718, 19.552], [0.076, 5.226, 21.582], [5.807, 7.915, 14.681], [1.326, 5.23, 23.17], [6.581, 5.232, 23.171], [8.063, 9.326, 14.78], [6.66, 0.066, 19.759], [6.715, 3.508, 19.836], [9.163, -0.017, 22.065], [2.798, 8.735, 21.785], [2.474, -0.017, 23.6], [2.798, 5.234, 21.784], [0.073, 1.73, 21.583], [7.729, -0.019, 23.593], [3.914, -0.017, 22.076], [9.554, 1.953, 18.098], [8.156, 6.838, 18.218], [0.344, 8.651, 19.451], [5.709, 8.743, 19.49], [3.914, 3.485, 22.074], [3.084, 8.531, 13.891], [2.611, 3.746, 17.576], [3.568, 3.231, 15.484], [0.075, 8.728, 21.583], [8.046, 1.732, 21.777], [1.327, 1.732, 23.17], [2.472, 6.982, 23.598], [0.33, 5.24, 19.447], [9.798, 8.083, 17.688], [3.119, 5.474, 14.001], [2.235, 3.083, 13.109], [4.633, 1.362, 15.62], [4.138, 0.156, 19.885], [4.306, 8.762, 18.111], [0.971, 3.499, 16.275], [9.466, 8.762, 15.854], [8.229, 7.022, 15.996], [5.69, -0.124, 15.578], [2.903, 6.041, 11.199], [0.089, 1.906, 16.306], [8.802, 2.417, 15.765], [1.771, 8.726, 17.994], [3.977, 7.025, 14.707], [0.578, 8.858, 14.906], [6.903, 5.141, 17.868], [0.812, 0.983, 14.855], [6.54, 9.246, 15.006], [6.937, 6.139, 14.835], [7.281, 8.837, 17.981], [2.592, 1.65, 12.735], [3.022, -0.116, 16.071], [9.54, -0.073, 16.723], [2.125, 10.072, 14.477]]}, "run_times": ["melt and quench of 2 cells with the learned potential PET-MAD, 64 runs (169 atoms): 2,091 to 5,476 s each on 4 vCPUs (AMD EPYC, Intel Xeon).", "r²SCAN relaxation, 128 runs (169 atoms): 141 to 1,250 s each on 16 vCPUs (AMD EPYC, Intel Xeon).", "HSE06 single point, 4 runs (169 atoms): 439 to 1,078 s each on 16 vCPUs (AMD EPYC, Intel Xeon)."]}